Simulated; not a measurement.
{"formula": "W3MoSe8", "space_group": "P-6m2", "property": "point defect", "of": {"defect": "Se vacancy", "site": ["Se", "2h", "1/3", "2/3", 0.4369]}, "method": {"name": "HSE06 supercell at one k-point, with the atoms held where r²SCAN+rVV10 left them after a search in PBEsol, and corrected for its size", "program": "VASP 6.6.1, with our DFT code for the band gap and the permittivities, and pydefect 0.10.1 for the correction", "known_error": "Seven anion vacancies' levels were 0.5 eV from measured ones on average."}, "caution": "Some of these results are doubtful; see the notes after them.", "structure": {"cell": {"a": 3.301, "c": 26.27}, "sites": [["W", "1a", 0, 0, 0], ["W", "2h", "1/3", "2/3", 0.2502], ["Mo", "1b", 0, 0, 0.5], ["Se", "2g", 0, 0, 0.1868], ["Se", "2g", 0, 0, 0.3136], ["Se", "2h", "1/3", "2/3", 0.0634], ["Se", "2h", "1/3", "2/3", 0.4369]], "relaxed_in": "r²SCAN+rVV10", "starting_structure": "a calculated one from the Alexandria database"}, "values": {"stable_charges": null, "transition_levels": null}, "ground_state": {"method": "r²SCAN+rVV10", "program": "our DFT code", "energy_above_hull_meV_per_atom": 1, "magnetic_order": "none"}, "notes_on_the_results": {"notes": ["Charges from +2 to −2 were calculated, in a supercell of 108 atoms whose images lie 9.9 Å apart. There, at one mean-value k-point, away from Γ, VASP relaxed eleven defect structures with PBEsol, and then, with r²SCAN+rVV10, the best at each charge that the defect held. A relaxation stops, often at its first step in the second functional, once it is predicted to gain under 4 meV more in the first or 8 meV in the second, and that gain is counted. One that runs out of steps may have up to 50 meV left. The size correction (after Kumagai and Oba) uses a static permittivity taken as 6.5 to 15.0 by axis. In our DFT code's perturbation theory with r²SCAN a polar vibration is too near zero in frequency to fix the permittivity, and that vibration is taken as real and very soft. Of three sites it is on the one that is lowest at a charge of +2, by 0.12 and 0.13 eV in PBEsol. Its other charges were started only there, and on another site its levels may differ. Of the four sites that Se has, only three were calculated.", "VASP then ran HSE06 on three of the defect's structures and on the perfect cell, with the atoms held. Those are the states that were stable in r²SCAN or might become so, and the hybrid hasn't tested any other charge. The valence-band top is the perfect cell's highest level, moved by r²SCAN's step from its k-point to the true top, and the gap of 1.4 eV is HSE06's by our DFT code. These values leave out spin–orbit coupling, which narrows the ground state's gap by 0.07 eV.", "Its levels in HSE06 aren't settled, since not every run finished soundly.", "Counting from the valence-band top, the study from r²SCAN+rVV10's energies, in the same gap, has (0/−1) at 0.89 eV.", "These further numbers aren't settled. By HSE06's own states, at 0 and −1, (0/−1) lies 0.59 eV below the conduction-band bottom.", "The remaining notes are on the crystal's structure and ground state.", "The crystal's relaxation began in space group P3m1 with 12 atoms in the primitive cell, and ended within 0.03 Å of the higher symmetry of space group P-6m2.", "At its size, the gap in r²SCAN+rVV10 is typically 20 to 40% too narrow, by our tests, and can be under half the real one."]}, "run_times": {"this_property": ["Our DFT code, r²SCAN single point, 2 runs (12 atoms): 9 s (49 k-points) and 20 s (242 k-points) on 4 vCPUs (AMD EPYC).", "Our DFT code, r²SCAN single point with band energies, 3 runs (12 atoms): from 17 s (49 k-points, bands at 18 k-points) to 22 s (49 k-points, bands at 47 k-points) on 4 vCPUs (AMD EPYC), summing to 59 s.", "Our DFT code, HSE06 single point with band energies (12 atoms, 64 k-points, bands at 3 k-points): 82 s on 16 vCPUs (AMD EPYC).", "Our DFT code, r²SCAN DFPT Γ-point phonons, permittivity and Born charges with their ground state (12 atoms, 200 k-points, further k-points of its own for the field's response): 2.3 min on 16 vCPUs (AMD EPYC).", "pydefect, finite-size charge corrections, 12 runs: 3 to 4 s each on 4 vCPUs (AMD EPYC), summing to 39 s.", "Its runs, timed or not, include those on the perfect crystal, and the semilocal search for the defect's structures."]}}